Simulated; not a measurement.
{"formula": "Zr4BiAs2P", "space_group": "P-6m2", "property": "plasma frequency and Fermi velocity", "method": {"name": "r²SCAN", "program": "The DFT code and BoltzTraP2 26.3.1", "known_error": "In our tests on 28 metals, its plasma frequencies missed the measured ones by 13% in the median and were mostly too high, most of all in the magnets Fe and FeSn, at 1.7 and 2.6 times the measured."}, "notes": ["BoltzTraP2 interpolated the bands from 684 irreducible k-points. The sums over the Fermi surface are at 300 K, without spin–orbit coupling. The plasma frequency is Drude's, unscreened. All electrons are taken to have one mean free path λ, which isn't calculated. Correlations that make electrons heavier are left out."], "structure": {"cell": {"a": 3.855, "c": 13.286}, "sites": [["Zr", "2g", 0, 0, 0.377], ["Zr", "2h", "1/3", "2/3", 0.1537], ["Bi", "1a", 0, 0, 0], ["As", "2i", "2/3", "1/3", 0.2633], ["P", "1d", "1/3", "2/3", 0.5]], "relaxed_in": "r²SCAN", "starting_structure": "a calculated one from the Open Quantum Materials Database"}, "values": {"plasma_frequency_eV": 2.49, "rms_fermi_velocity_1e5_m_per_s": 4.53, "resistivity_times_mean_free_path_1e-16_ohm_m2": 38.2, "lowest_plasma_frequency_eV": 1.9, "highest_plasma_frequency_eV": 2.74, "resistivity_times_mean_free_path_along_best_axis_1e-16_ohm_m2": 31.8, "resistivity_times_mean_free_path_along_worst_axis_1e-16_ohm_m2": 63.5}, "ground_state": {"method": "r²SCAN", "program": "dft", "energy_above_hull_meV_per_atom": 73, "magnetic_order": "none"}, "notes_on_the_results": {"notes": ["The plasma frequency is 2.74 eV in the ab plane and 1.90 along c, with a root mean square of 2.49. On their own k-mesh, these sums have 0.25 states per eV and atom at the Fermi level.", "The resistivity times λ is 31.8 × 10⁻¹⁶ Ω m² in the ab plane and 63.5 along c, with a harmonic mean of 38.2."]}, "run_times": {"this_property": ["r²SCAN single point with band energies, 2 runs (8 atoms, 300 k-points): 10 s (bands at 57 k-points) and 13 s (bands at 99 k-points) on 4 vCPUs (AMD EPYC).", "r²SCAN single point with band energies, 5 runs (8 atoms, 300 k-points): from 9 s (bands at 244 k-points) to 19 s (bands at 684 k-points) on 16 vCPUs, summing to 72 s.", "BoltzTraP2, band interpolation and Boltzmann transport, 4 runs (8 atoms): from 4 s (6 bands, 99 irreducible k-points) to 8 s (7 bands, 684 irreducible k-points) on 4 vCPUs (AMD EPYC), summing to 23 s.", "Together these used 22 vCPU-minutes."]}}